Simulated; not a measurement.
{"formula": "Rb3Ag2NiCl8", "space_group": "P-3m1", "property": "relaxed structure and formation energy", "method": {"name": "r²SCAN+U+rVV10 (U = 2.4 eV on Ni)", "program": "dft", "known_error": "On oxides and halides with a U in our tests, it missed measured formation enthalpies by 0.03 eV per atom and volumes by 2% on average. Its competing phases and elements may have used any of our builds. Put on one zero, their energies agreed within 0.13 meV per atom in nine of ten, but about one magnetic run in fifty ended in another state."}, "notes": ["A learned potential took the relaxation's first steps, and DFT finished it. No distortion of lower symmetry was looked for, except any that an order of spins or orbitals brings, so the crystal may be unstable against one.", "The hull is built from a list of measured and predicted phases of these elements, in the same method. Most of those were relaxed by a learned potential and then loosely by DFT, which in a few left the potential's cell as it was.", "The energies of the metals with a U, and of O₂, F₂ and Cl₂, each have a shift that is fitted to measured formation enthalpies.", "The states at the Fermi level are averaged over about 0.1 eV.", "A label such as Rb1 counts that element's sites, in the structure's order.", "The formation energy is relative to bcc Rb, fcc Ag, Ni's fitted energy and Cl₂'s fitted energy.", "Our list of phases has no other structure of this formula, so none was compared.", "r²SCAN+U+rVV10 can choose the wrong magnetic order, or give one to a crystal that really has none."], "caution": "Some of these results are doubtful; see the notes after them.", "values": {"formation_energy_eV_per_atom": -1.322, "energy_above_hull_meV_per_atom": 110, "band_gap_eV": 0.0, "states_at_fermi_level_per_eV_per_atom": 0.17, "unenhanced_sommerfeld_coefficient_mJ_per_K2_per_mol_of_atoms": 0.41, "density_g_per_cm3": 3.51, "volume_Å3_per_atom": 27.55, "magnetic_order": "ferromagnetic", "kind_of_order_is_decided_in_this_method": false, "net_moment_μB_per_formula_unit": 1.0, "dimensions_of_bonding": 3, "is_polar": false, "nearest_neighbours_Å": {"Ag–Cl": 2.37, "Ni–Cl": 2.37, "Rb–Cl": 3.08}, "neighbours": {"Rb1": "12 Cl (6 at 3.79 and 6 at 4.00 Å) [distorted RbCl₁₂ icosahedron]", "Rb2": "10 Cl (1 at 3.08, 3 at 3.30 and 6 at 3.45 Å)", "Ag": "4 Cl (1 at 2.37 and 3 at 2.55 Å) [AgCl₄, with angles of 90 and 125°]", "Ni": "6 Cl at 2.37 Å [NiCl₆ octahedron, angles 86 to 94°]", "Cl1": "1 Ag at 2.37 Å and 4 Rb (1 at 3.08 and 3 at 4.00 Å)", "Cl2": "1 Ni at 2.37 Å, 1 Ag at 2.55 Å (Ni–Cl–Ag 178°) and 4 Rb (1 at 3.30, 2 at 3.45 and 1 at 3.79 Å)"}, "lowest_mixture_of_other_formulas": [{"formula": "RbAgCl3", "space_group": "Pm-3m", "share_of_atoms": 0.357, "formation_energy_eV_per_atom": -1.298, "structure_is_from": "the Materials Project"}, {"formula": "RbNiCl3", "space_group": "P6_3/mmc", "share_of_atoms": 0.357, "formation_energy_eV_per_atom": -1.567, "structure_is_from": "the Materials Project"}, {"formula": "Rb2AgCl3", "space_group": "Pnma", "share_of_atoms": 0.214, "formation_energy_eV_per_atom": -1.699, "structure_is_from": "the Materials Project"}, {"formula": "AgCl", "space_group": "Fm-3m", "share_of_atoms": 0.071, "formation_energy_eV_per_atom": -0.617, "structure_is_from": "the Materials Project"}], "energy_above_that_mixture_meV_per_atom": 110}, "structure": {"cell": {"a": 6.855, "c": 9.479}, "sites": [["Rb", "1a", 0, 0, 0], ["Rb", "2d", "1/3", "2/3", 0.3831], ["Ag", "2d", "1/3", "2/3", 0.8083], ["Ni", "1b", 0, 0, 0.5], ["Cl", "2d", "1/3", "2/3", 0.0587], ["Cl", "6i", 0.1582, 0.8418, 0.6532]], "relaxed_in": "r²SCAN+U+rVV10 (U = 2.4 eV on Ni)", "before_relaxation": {"source": "a calculated one from the Alexandria database", "space_group": "P-3m1", "cell": {"a": 7.05, "c": 9.61}, "sites": [["Rb", "1a", 0, 0, 0], ["Rb", "2d", "1/3", "2/3", 0.3727], ["Ag", "2d", "1/3", "2/3", 0.7939], ["Ni", "1b", 0, 0, 0.5], ["Cl", "2d", "1/3", "2/3", 0.0438], ["Cl", "6i", 0.1548, 0.8452, 0.6467]]}}, "notes_on_the_results": {"notes": ["Through its 4 Cl, Ag shares corners with 3 Ni. Through its 6 Cl, Ni shares corners with 6 Ag. That count leaves out Rb.", "The magnetic order is undecided, since the lowest states are too close to rank with confidence.", "Occupations of the d shells' natural orbitals, out of 1 for each spin, with U = 2.4 eV on Ni: Ni, majority 1.00 × 3, 0.96 × 2 and minority 1.00 × 3, 0.22 × 2.", "The electrons with a U may settle in several states, and this is the lowest that a search found in this cell.", "Its Fermi level lies about 0.2 eV below a gap of about 1.8 eV, with 1 hole between them for every 14 atoms.", "The crystal comes out as a metal with its U, which suits insulators: a U favours moments, and an order of charges or orbitals that would open a gap can be missed."]}, "run_times": {"relaxation_and_ground_state": ["The learned potential PET-OMat, first guess at the structure, which DFT may not use (14 atoms): 6 s on 4 vCPUs (AMD EPYC).", "r²SCAN+U+rVV10 single point, 6 runs (14 atoms): from 17 s (75 k-points, light settings) to 26 s (36 k-points, spin-polarised) on 4 vCPUs (Intel Xeon), summing to 2.1 min.", "r²SCAN+U+rVV10 single point, 13 runs (spin-polarised, light settings): from 9 s (14 atoms, 75 k-points) to 79 s (56 atoms, 36 k-points) on 16 vCPUs (Intel Xeon), summing to 4.7 min.", "r²SCAN+U+rVV10 search for the lowest filling of the orbitals, 2 runs (14 atoms, 9 k-points, spin-polarised, light settings): 21 to 27 s each on 4 vCPUs (Intel Xeon).", "r²SCAN+U+rVV10 relaxation, 3 runs (spin-polarised): from 34 s (14 atoms, 288 k-points, 2 steps) to 1.7 min (28 atoms, 144 k-points, 2 steps) on 16 vCPUs (Intel Xeon), summing to 3.0 min.", "r²SCAN+U+rVV10 single point with band energies, 2 runs (14 atoms, 288 k-points, spin-polarised): 31 s (bands at 50 k-points) and 78 s (bands at 103 k-points) on 16 vCPUs (Intel Xeon).", "Together these used 2.7 vCPU-hours."]}}